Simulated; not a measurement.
{"formula": "BaSnV2O8", "space_group": "P-3", "property": "electronic permittivity and Born charges", "method": {"name": "HSE06 perturbation theory, with the ions held, on the structure from r²SCAN", "program": "dft", "known_error": "In our tests of HSE06 on 19 crystals without moments, the electronic permittivity was typically 2% from the measured one, and at worst 35% too low."}, "notes": ["The indices and the reflectance, at normal incidence, hold well below the gap and above the vibrations, and the polarisability is by Clausius and Mossotti's relation. A single permittivity is a mean over directions, and the single index and the reflectance follow from the mean electronic permittivity. The principal indices are listed lowest first, and the birefringence is their spread.", "Tensors have x along a and y in the plane of a and b, and a Born tensor is that of the atom at its site's listed position, with a row for each direction of the field. An element's sites are numbered in the structure's order.", "The structure's stability wasn't tested in HSE06.", "The values leave out spin–orbit coupling.", "The remaining notes are on the crystal's structure and ground state.", "In our tests on thirteen oxides of pentavalent V, the gap in r²SCAN was from 13% narrower than the measured one to 30% wider, and more often wider."], "values": {"electronic_permittivity": 3.38, "refractive_index": 1.84, "principal_refractive_indices": [1.819, 1.847, 1.847], "birefringence": 0.028, "reflectance_below_the_gap": 0.087, "electronic_polarisability_Å3_per_formula_unit": 19.7, "electronic_permittivity_tensor": [[3.41, 0, 0], [0, 3.41, 0], [0, 0, 3.31]], "born_charges_e": [{"site": "Ba", "mean": 2.71, "tensor": [[2.67, 0.11, 0], [-0.11, 2.67, 0], [0, 0, 2.79]]}, {"site": "Sn", "mean": 5.35, "tensor": [[5.42, 0.99, 0], [-0.99, 5.42, 0], [0, 0, 5.22]]}, {"site": "V", "mean": 3.84, "tensor": [[4.06, -0.53, 0], [0.53, 4.06, 0], [0, 0, 3.4]]}, {"site": "O1", "mean": -1.52, "tensor": [[-0.92, 0, 0], [0, -0.92, 0], [0, 0, -2.71]]}, {"site": "O2", "mean": -2.12, "tensor": [[-1.03, -0.32, 0.08], [-0.3, -3.76, 1.0], [0.12, 0.92, -1.56]]}]}, "structure": {"cell": {"a": 5.385, "c": 7.417}, "sites": [["Ba", "1a", 0, 0, 0], ["Sn", "1b", 0, 0, 0.5], ["V", "2d", "1/3", "2/3", 0.261], ["O", "2d", "1/3", "2/3", 0.0391], ["O", "6g", 0.0779, 0.3257, 0.3277]], "relaxed_in": "r²SCAN", "starting_structure": "a calculated one from the Alexandria database"}, "ground_state": {"method": "r²SCAN", "program": "dft", "energy_above_hull_meV_per_atom": 9, "magnetic_order": "none"}, "notes_on_the_results": {"notes": ["The remaining notes are on the crystal's structure and ground state.", "The crystal lies 9 meV per atom above another structure of this formula, one from our own calculations in space group C2/m."]}, "run_times": {"this_property": ["HSE06 single point (12 atoms, 18 k-points): 8 s on 16 vCPUs (Intel Xeon).", "HSE06 DFPT permittivity and Born charges with their ground state (12 atoms, 18 k-points, further k-points of its own for the field's response): 49 s on 16 vCPUs (Intel Xeon).", "Together these used 15 vCPU-minutes."]}}